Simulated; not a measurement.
{"formula": "Hf2VGa2", "space_group": "P4/mbm", "property": "Bader charges", "method": {"name": "r²SCAN, with Bader's analysis of the density", "program": "our DFT code", "known_error": "In our tests on over 100 crystals, our DFT code's and VASP's mean charges of an element differed by 0.01 e in the median, and by about 0.3 e at most, in perchlorates, where our DFT code's match a calculation with all the electrons."}, "notes": ["A Bader charge is not an oxidation state: in a salt it's usually smaller, and in an alloy it also counts how the atoms share the space.", "Our own script averages the atoms' charges, and gives any maximum of the density on a bond between two like atoms of a non-metal or metalloid to those atoms.", "Electrons between the atoms, as in an electride, count as an atom's unless the density has a maximum there.", "The values leave out spin–orbit coupling.", "The remaining notes are on the crystal's structure and ground state.", "r²SCAN can give a metal moments that are too large, or that the real one lacks, and can choose the wrong order."], "values": {"mean_charges_e": {"Hf": 1.33, "V": 0.43, "Ga": -1.54}, "mean_basin_volumes_Å3": {"Hf": 15.9, "V": 15.9, "Ga": 20.8}}, "structure": {"cell": {"a": 6.893, "c": 3.754}, "sites": [["Hf", "4g", 0.1754, 0.6754, 0], ["V", "2b", 0, 0, 0.5], ["Ga", "4h", 0.3729, 0.8729, 0.5]], "relaxed_in": "r²SCAN", "starting_structure": "a calculated one from the Alexandria database"}, "ground_state": {"method": "r²SCAN", "program": "our DFT code", "energy_above_hull_meV_per_atom": 12, "magnetic_order": "antiferromagnetic"}, "run_times": {"this_property": ["Our DFT code, r²SCAN single point with Bader charges (20 atoms, 250 k-points, spin-polarised): 31 s on 16 vCPUs (AMD EPYC)."]}}